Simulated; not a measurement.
{"formula": "Ag2CuMgCl6", "space_group": "P1", "property": "refractive index and optical absorption", "method": {"name": "r²SCAN by independent particles, moved to HSE06's gap, without excitons, local fields, phonons or spin–orbit coupling", "program": "dft", "known_error": "We have no test on magnets, and in our tests on 54 other crystals with direct gaps over 1.2 eV, it missed the refractive index measured below the gap by 3% on average."}, "notes": ["The onsets share the error of HSE06's gap. In our tests on 44 magnetic insulators of 3d metals, HSE06 missed the measured gap, mostly an edge of absorption, by 0.7 eV on average, and was usually too wide.", "The remaining notes are on the crystal's structure and ground state.", "r²SCAN binds monovalent Cu in halides too weakly against divalent Cu and the metal, by 0.3 to 0.5 eV for each Cu atom in our tests against measurement. So it makes the real CuCl, CuBr and CuI unstable, and halides with less Cu too stable.", "r²SCAN can choose the wrong magnetic order, or give one to a crystal that really has none."], "caution": "Some of these results are doubtful; see the notes after them.", "structure": {"cell": {"a": 6.425, "b": 6.644, "c": 6.579, "alpha": 62.9, "beta": 63.15, "gamma": 90.09}, "sites": [["Ag", "1a", 0, 0, 0], ["Ag", "1a", 0.4863, 0.4949, 0.0175], ["Cu", "1a", 0.2754, 0.8498, 0.4536], ["Mg", "1a", 0.7763, 0.3504, 0.4511], ["Cl", "1a", 0.0443, 0.0971, 0.3204], ["Cl", "1a", 0.1611, 0.6197, 0.3248], ["Cl", "1a", 0.3981, 0.1013, 0.5574], ["Cl", "1a", 0.5173, 0.6196, 0.568], ["Cl", "1a", 0.6615, 0.1353, 0.9133], ["Cl", "1a", 0.8922, 0.5987, -0.0136]], "relaxed_in": "r²SCAN", "starting_structure": "a calculated one from the Alexandria database"}, "values": {"refractive_index_at_long_wavelengths": 2.08, "electronic_permittivity": 4.32, "refractive_index_at_589_nm": 2.41, "refractive_index_at_589_nm_by_polarisation": {"at 9° from c": 2.47, "at 50° from a": 2.08, "at 34° from b": 2.74}, "birefringence_at_long_wavelengths": 0.394, "birefringence_at_589_nm": 0.661, "abbe_number": null, "onset_of_direct_absorption_at_1_per_μm_eV": 1.99, "onset_above_band_gap_eV": 0.05, "onset_of_direct_absorption_at_10_per_μm_eV": 2.0, "direct_absorption_at_589_nm_per_μm": 28, "efficiency_of_an_ideal_solar_cell_0.5_μm_thick_by_direct_absorption_percent": 22.3}, "ground_state": {"method": "r²SCAN", "program": "dft", "energy_above_hull_meV_per_atom": 56, "magnetic_order": "antiferromagnetic"}, "notes_on_the_results": {"notes": ["Every transition is moved up by 1.35 eV, which makes the least direct gap 1.99 eV, as in HSE06. The band gap in HSE06 is 1.94 eV, and without phonons nothing is absorbed between the two.", "The transition across r²SCAN's least direct gap is forbidden or nearly so: its Kane energy 2|p|²/m is under 0.01 eV. No transition at that point up to 3.0 eV higher has a mean Kane energy of 1 eV. But absorption is strong just above that gap, so the transition across the least direct gap doesn't describe the edge.", "Up to 9 eV, the mean ε₂, smoothed by 0.1 eV, has a peak of 5.4 at 2.1 eV.", "Light of 589 nm lies above the direct gap, so the index there is the real part of a complex one, which we haven't tested and which can change fast with the wavelength. The mean index doesn't rise from 656 nm to 486, where it is 2.68 and 1.48, so it has no Abbe number.", "Sunlight (AM1.5G) offers 15.9 mA/cm² above the band gap of 1.94 eV, of which a film 500 nm thick on a mirror, with no reflection at its front, absorbs 14.8 by direct transitions. With only the radiative loss of a perfect absorber with that gap, a film's efficiency would be 22.3%. That is as uncertain as the absorption near the edge.", "The shift exceeds the gap that it corrects, so the strength of the absorption near the edge is uncertain. Where that absorption is strong, the index is uncertain too, even at long wavelengths. In a magnet one shift for all transitions is crude, and those within an ion's own shell, which colour many such crystals, are missing.", "The remaining notes are on the crystal's structure and ground state.", "Without a U, the gap in r²SCAN of a compound with moments on an open d shell can be several times too narrow."]}, "run_times": {"this_property": ["HSE06 single point with band energies (20 atoms, 18 k-points, bands at 8 k-points, spin-polarised): 2.7 min on 16 vCPUs (Intel Xeon).", "r²SCAN single point with independent-particle optics (20 atoms, 96 k-points, 191 bands, k·p interpolation between the k-points, spin-polarised): 2.7 min on 16 vCPUs (Intel Xeon).", "r²SCAN single point with independent-particle optics (20 atoms, 96 k-points, 1 k-point for the optics, 29 empty bands, spin-polarised): 1.7 min on 16 vCPUs (Intel Xeon).", "Together these used 1.9 vCPU-hours."]}}